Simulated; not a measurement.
{"formula": "ScV2Al20", "space_group": "Fd-3m", "property": "surface energy and work function", "of": {"face": "(1 0 0)", "terminations": ["4 Al, with Al at 0.65 Å beneath it as cut", "2 Al, with ScAl4 at 0.73 Å beneath it as cut"]}, "method": {"name": "r²SCAN on a slab", "program": "dft", "known_error": "In our r²SCAN tests, work functions were 0.2 eV too low on average and up to 0.7 (37 faces of 16 crystals), and five elements' mean surface energies within 21% of measurement; compounds' are untested."}, "notes": ["The surface stress is rough: in our test on one face of a metal, it went from 0.8 to 1.9 N/m with the mesh and the thickness.", "The slab's two sides differ, so its energy and stress are their means, and any pair of numbers is in the order of the terminations.", "The slab is bare and stoichiometric. A learned potential (PET-OMat) chose its cut and starting positions, from which r²SCAN relaxed it, with its middle held. A reconstruction may have been missed, and no other thickness was tried."], "values": {"mean_surface_energy_J_per_m2": 1.16, "work_function_eV": [4.32, 4.36], "mean_tensile_surface_stress_averaged_over_directions_N_per_m": 2.8, "outer_atoms_move_out_from_slab_middle_A": [{"Al": 0.01}, {"Al": 0.06}]}, "structure": {"origin_choice": 2, "cell": {"a": 14.323}, "sites": [["Sc", "8a", 0.125, 0.125, 0.125], ["V", "16d", 0.5, 0.5, 0.5], ["Al", "16c", 0, 0, 0], ["Al", "48f", 0.4862, 0.125, 0.125], ["Al", "96g", 0.0594, 0.0594, 0.3244]], "relaxed_in": "r²SCAN", "starting_structure": "a measured one from the Crystallography Open Database", "slab": {"atoms": 92, "thickness_A": 14.3, "surface_cell": {"a": 10.13, "b": 10.13, "gamma": 90.0}}}, "ground_state": {"method": "r²SCAN", "program": "dft", "energy_above_hull_meV_per_atom": 17, "magnetic_order": "none"}, "notes_on_the_results": {"notes": ["The cut breaks 37.0 Al–Al (2.66 to 3.05 Å), 9.7 Sc–Al (3.10 to 3.15 Å) and 5.8 V–Al (2.54 to 2.79 Å) bonds per nm², for the two new faces together.", "Another cut of this face gives 1.19 J/m², as the mean of its two sides."]}, "run_times": {"this_property": ["The learned potential PET-OMat, first guess at the structure, which DFT may not use (46 atoms): 12 s on 4 vCPUs (AMD EPYC).", "The learned potential PET-OMat, screening and relaxations of candidate slabs, 5 runs: from 9 s (at most 112 atoms) to 4.4 min (at most 200 atoms, 5 faces) on 16 vCPUs, summing to 9.4 min.", "r²SCAN relaxation in a fixed cell, 5 runs (cell with vacuum): from 52 s (92 atoms, 16 k-points, 5 steps) to 3.3 min (138 atoms, 12 k-points, 5 steps) on 16 vCPUs (AMD EPYC), summing to 8.2 min.", "r²SCAN single point, 8 runs: from 53 s (46 atoms, 288 k-points) to 4.5 min (138 atoms, 24 k-points, cell with vacuum) on 16 vCPUs (AMD EPYC), summing to 13 min.", "Together these used 8.2 vCPU-hours.", "These runs were for 5 cuts of its faces together."]}}